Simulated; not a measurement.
{"formula": "Cd3P2", "space_group": "P4_2/nmc", "property": "relaxed structure and ground state", "method": {"name": "optB86b-vdW", "program": "VASP 6.6.1", "in_general": "The crystal is relaxed with density functional theory in VASP, a plane-wave PAW code, using optB86b-vdW, a nonlocal van der Waals functional, with spin. DFT starts from a learned potential's guess (PET-MAD or PET-OMat) where that lies near the starting structure, and from the starting structure too where the guess goes far. A few collinear magnetic orders are tried wherever a moment survives, and the relaxation keeps the starting symmetry unless such an order lowers it. All this is at 0 K, for perfectly ordered crystals, without zero-point energy, spin–orbit coupling or a Hubbard U. VASP gives the energies, forces and stresses, and our own optimiser moves the atoms and the cell, with the stress corrected for the finite cutoff.", "caveats": ["This is the tetragonal Cd₃P₂, of the Zn₃P₂ type. It has also been described as cubic."]}, "structure": {"origin_choice": 2, "cell": {"a": 8.782, "c": 12.326}, "sites": [["Cd", "8g", 0.25, 0.0388, 0.1321], ["Cd", "8g", 0.25, 0.5078, 0.4001], ["Cd", "8g", 0.25, 0.5335, 0.8506], ["P", "4c", 0.75, 0.25, 0.0092], ["P", "4d", 0.25, 0.25, 0.4907], ["P", "8f", 0.0078, 0.9922, 0.25]], "relaxed_in": "optB86b-vdW", "starting_structure": "a calculated one from the Materials Project", "before_relaxation": {"space_group": "P4_2/nmc", "origin_choice": 2, "cell": {"a": 8.803, "c": 12.35}, "sites": [["Cd", "8g", 0.25, 0.0389, 0.1323], ["Cd", "8g", 0.25, 0.5069, 0.4002], ["Cd", "8g", 0.25, 0.5353, 0.8505], ["P", "4c", 0.75, 0.25, 0.0078], ["P", "4d", 0.25, 0.25, 0.4909], ["P", "8f", 0.0075, 0.9925, 0.25]]}}, "values": {"volume_Å3_per_atom": 23.77, "density_g_per_cm3": 5.58, "formation_energy_eV_per_atom": -0.036, "band_gap_eV": 0.0, "magnetic_order": "none"}, "notes_on_the_results": {"notes": ["Relaxed Cd₃P₂: space group P4_2/nmc, 40 atoms in the primitive cell, 23.77 Å³ per atom, 5.58 g/cm³", "Neighbours: Cd1 has 4 P (1 at 2.54, 2 at 2.61 and 1 at 3.08 Å) [CdP₄ tetrahedron, uneven bonds, angles 101 to 120°]. Cd2 has 4 P (2 at 2.52 and 2 at 2.82 Å) [CdP₄ tetrahedron, uneven bonds, angles 98 to 121°]. Cd3 has 4 P (1 at 2.57, 2 at 2.61 and 1 at 3.03 Å) [CdP₄ tetrahedron, uneven bonds, angles 99 to 121°]. P1 has 6 Cd (2 at 2.52, 2 at 2.57 and 2 at 3.08 Å). P2 has 6 Cd (2 at 2.52, 2 at 2.54 and 2 at 3.03 Å). P3 has 6 Cd (4 at 2.61 and 2 at 2.82 Å). The shortest Cd–Cd distance is 3.33 Å.", "Formation energy: −0.036 eV per atom, from hcp Cd (space group P6_3/mmc) and black P (space group Cmce; measured enthalpies usually start from red P or else from white P, which lies higher).", "Magnetism: no moments. No lower state came from starting with parallel spins.", "Band gap (optB86b-vdW): none, or under 0.05 eV, as the valence and conduction bands touch or nearly do. The density of states at the Fermi level, averaged over about 0.1 eV, is under 0.02 per eV per atom."]}, "run_times": {"this_calculation": ["The learned potential PET-MAD, first guess at the structure, which DFT may not use (40 atoms): 13 s on 4 vCPUs (AMD EPYC).", "VASP, optB86b-vdW single point, 4 runs (40 atoms): from 2.3 min (4 k-points, spin-polarised, light settings) to 9.3 min (64 k-points) on 32 vCPUs, summing to 22 min.", "The learned potential PET-OMat, finite-difference Hessian to precondition DFT's relaxation (40 atoms): 9 s on 4 vCPUs (Intel Xeon).", "VASP, optB86b-vdW relaxation (40 atoms, 36 k-points, 3 steps): 14 min on 32 vCPUs (AMD EPYC).", "VASP, optB86b-vdW single point with band energies (40 atoms, 64 k-points, bands at 108 k-points): 24 min on 32 vCPUs (AMD EPYC).", "Together these used 32 vCPU-hours."]}}